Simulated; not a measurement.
{"fragment": "PF3", "formula": "PF3", "covered_by": "Si*, 16 in the cell, or 15.3 a nm²", "face": "δ-Ni₂Si(100)", "about": "Part of a network of reactions for the thermal atomic layer deposition of Ni2Si on itself. The slab was cut from the crystal at rev-vdW-DF2's lattice (a = 5.016, b = 3.715, c = 7.040 Å), and is 6.9 Å thick, with its lowest 44% of atoms held and Ni outermost. In rev-vdW-DF2 it had the lowest surface energy, by only 1 to 3%, of 57 endings of 9 low-index faces that aren't polar, each in its smallest cell, at chemical potentials midway between those of the film's equilibria with its two neighbouring solids. In rev-vdW-DF2's tests of this slab with Cl, CO and an adatom, a finer k-mesh than the energies' moved an energy of adsorption by up to 0.007 eV (0.5%), a wider cell (where the site was the same) by 0.009 eV (0.7%), and more held layers by 0.07 eV (5.0%), where the percentages are of those energies' mean size. The film is taken to be this form of the crystal, though it may grow in another, or be amorphous.", "method": "Plane-wave PAW DFT in our DFT code. rev-vdW-DF2 made the structures and vibrations, from starts that learned potentials proposed, and r²SCAN+rVV10, optB88-vdW and RPBE are single points on those structures. optB88-vdW is close kin to rev-vdW-DF2, so their agreement shows little. RPBE has no dispersion, so it binds large fragments too weakly, to the slab and to each other. A star marks what is adsorbed. Energies are electronic, with no zero-point energy unless they say so. PET-MAD ran with D3 dispersion. The slab is Ni48Si24, with its lowest 32 atoms held, in a cell of 1.05 nm² by 25 Å, with a dipole correction. Its k-mesh is 2×2 shifted for structures and 3×3 for energies, which are extrapolated from a Gaussian smearing of 0.2 eV. Each energy had a search for lower electronic states. rev-vdW-DF2's also tested for a magnet, and the other methods have spin only where it found one. In a bond or a structure the slab's atoms are marked (s) and the layer's (l), and z is from the slab's highest atom under the layer alone. Atoms count as bonded within 1.22 times the sum of their covalent radii plus 0.1 Å, and hollows of different stacking aren't told apart. Wavenumbers are with the slab held still, so by the reduced mass the stretch of a bond to one of its atoms is too low, by up to about half where that atom is much the lighter. The layer is held still too, so the stretch of a heavy atom's bond to one of its light atoms can be several times too low. The layer serves as the surface. Its atoms stay near their places in the lowest arrangement found in which all touch the slab, and none of the slab's moves by over about 1.8 Å. Each energy is taken against that layer alone. Whatever the equation names is added to the whole layer. Whether such a layer would form, or last at a process's temperature, isn't tested here.", "the_layer_alone_in_rev-vdW-DF2": {"copies_by_their_bonds": {"Si to 3 Ni and 2 Si": 5, "Si to 1 Ni": 4, "Si to 2 Ni": 3, "Si to 2 Ni and 1 Si": 2, "Si to 3 Ni and 3 Si": 1, "Si to 3 Ni": 1}, "contacts_of_bonding_length_between_copies": {"Si–Si": 23}}, "known_errors": ["Against 9 binding energies of H, O and small molecules on Ru, Rh and Ir, derived from measurements, the mean absolute error was 0.33 eV (29% of the mean size) in rev-vdW-DF2, 0.49 (43%) in r²SCAN+rVV10, 0.33 (29%) in optB88-vdW and 0.29 (25%) in RPBE. In rev-vdW-DF2, all of them were too strong. RPBE's error is mostly that of NH₃ and two alkanes, which it binds too weakly or not at all. In rev-vdW-DF2, 7 differences between them of over 0.2 eV (0.61 on average) were 25% off, and 100% had the right sign. So rev-vdW-DF2 missed our pass mark (0.2 eV and 25%, with differences under 50% off and 85% right in sign). Trends between faces are barely tested. No measured case had a halogen, a precursor or a large ligand, or was on Mo or a compound.", "That check is of clean faces. Among spectators only two values were checked, water's binding among O on Ru and CO's barrier to burning among O on Rh (with 0.44 of a layer, against the measured 0.5), and the mean absolute error was 0.18 eV (20% of the mean size) in rev-vdW-DF2, 0.33 (37%) in r²SCAN+rVV10, 0.18 (21%) in optB88-vdW and 0.27 (30%) in RPBE. These are too few for a pass.", "A lower arrangement may exist. A fragment that is no step's reactant has seldom had such a start.", "Of 161 random states and tops on covered faces, a search twice as long from another seed found one lower by over 0.1 eV for 29 (18%), by 1.12 eV at most, and only a higher one for 25. It found one for 1 of the 2 that had none.", "In 14 random cases with no spin in the narrower cells, VASP's r²SCAN+rVV10 gave the saddles' heights over their two ends within 0.008 eV of this program's on average (1.0% of their mean size), and 0.04 eV at worst."], "search": "The learned potential PET-MAD relaxed 112 starts, and then 64 changes to the lowest. Another learned potential relaxed the lowest again, with more starts. DFT relaxed 5 of the proposed structures.", "reaction": "PF3(g) → PF3*", "its_energy_eV": {"covered": {"rev-vdW-DF2": -0.32, "r²SCAN+rVV10": -0.36, "optB88-vdW": -0.39, "RPBE": 0.16, "range": "0.55 eV, 179% of their mean size (0.07 eV without RPBE)", "signs": "differ, but only by RPBE's"}, "clean": {"rev-vdW-DF2": -1.64, "r²SCAN+rVV10": -1.98, "optB88-vdW": -1.62, "RPBE": -1.16}}, "rise_from_the_clean_face_eV": {"rev-vdW-DF2": 1.32, "r²SCAN+rVV10": 1.62, "optB88-vdW": 1.23, "RPBE": 1.33, "range": "0.39 eV, 28% of their mean size (0.39 eV without RPBE)", "signs": "agree"}, "in_rev-vdW-DF2": {"bonded": "no bond to the slab", "bonded_on_the_clean_face": "P to 1 Ni", "bonds_to_the_slab_Å": "none, and the nearest contact is 3.39 Å", "own_bonds_Å": {"F1–P2": 1.59, "P2–F3": 1.59, "P2–F4": 1.59}, "bader_charge_e": -0.07, "bader_charges_e": {"F1": -0.8, "P2": 2.32, "F3": -0.79, "F4": -0.8}, "work_function_eV": {"the_layer_alone": 4.84, "with_it": 5.13}, "wavenumbers_cm-1": "20 27 33 38 55 71 315 325 446 782 789 800", "structure_Å": "F1 0.00 0.00 4.90; P2 -0.10 -1.34 4.04; F3 0.99 -2.19 4.84; F4 -1.40 -1.92 4.75"}, "notes": ["PF3* is bound differently on the clean face (P to 1 Ni), so the two faces' values are of unlike states."], "run_times": ["a search for a fragment's layers with the learned potential PET-MAD (97 atoms): 3,870 s on 16 vCPUs (AMD EPYC).", "anneals by molecular dynamics, and relaxations with a learned potential, and not DFT (88 atoms): 92 s on one shared H100.", "relaxations with a learned potential, and not DFT, 2 runs (88 to 92 atoms): 1 to 32 s each on one shared H100.", "rev-vdW-DF2 relaxation of a slab in our DFT code, 9 runs (88 to 92 atoms): 44 to 759 s each on 16 vCPUs (AMD EPYC, Intel Xeon).", "rev-vdW-DF2 single point on a slab in our DFT code, with a search for lower electronic states, 4 runs (88 to 92 atoms): 24 to 1,283 s each on 16 vCPUs (AMD EPYC, Intel Xeon).", "a search for a fragment's poses with the learned potential PET-MAD (92 atoms): 664 s on 16 vCPUs (AMD EPYC).", "r²SCAN+rVV10 single point on a slab in our DFT code, with a search for lower electronic states, 2 runs (88 to 92 atoms): 180 to 252 s each on 16 vCPUs (AMD EPYC).", "optB88-vdW single point on a slab in our DFT code, with a search for lower electronic states, 2 runs (88 to 92 atoms): 46 to 81 s each on 16 vCPUs (AMD EPYC).", "RPBE single point on a slab in our DFT code, with a search for lower electronic states, 2 runs (88 to 92 atoms): 42 to 57 s each on 16 vCPUs (AMD EPYC, Intel Xeon).", "rev-vdW-DF2 force constants of an adsorbate by finite differences in our DFT code (92 atoms): 747 s on 16 vCPUs (Intel Xeon)."]}